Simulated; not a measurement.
{"material": "amorphous H₅₀Si₅₀ at 2.073 g/cm³", "nominal_atomic_percent": {"H": 50.0, "Si": 50.0}, "how_its_cells_were_made": "Learned potentials (NEPs) cooled 6 melts of about 152 atoms (starting temperature 1700 to 1900 K) at 3.9 to 250 K/ps, at the stated density. Of several coolings of each, the amorphous one of lowest energy was annealed by the learned potential PET-MAD. The amorphous ones were 6 from NEP89. VASP, in r²SCAN+rVV10 without spin, then relaxed each glass's atoms at 0 K. Springs hindered gas molecules from forming while it was hot. The density is an input. So fast a quench leaves far more dangling bonds than a real film has, and the composition may really crystallise or unmix.", "remarks": ["Some of these results are doubtful; see the notes after them."], "cell": "Number 4 of 6. One cell's values scatter about the glass's.", "atoms_in_the_cell": {"H": 76, "Si": 76}, "structure": {"method": "A learned potential's quench, last relaxed in r²SCAN+rVV10 by our DFT code.", "cubic_cell_side_angstrom": 12.099, "positions_angstrom": {"H": [[2.94, 6.62, 6.86], [4.95, 3.27, 7.12], [2.9, 0.72, 12.09], [11.67, 5.61, 0.0], [7.2, 10.48, 9.35], [3.52, 8.7, 11.03], [7.66, 6.12, 7.92], [3.16, 0.86, 1.98], [1.59, 2.66, 2.28], [7.75, 9.14, 11.16], [11.17, 0.79, 0.88], [1.05, 5.48, 10.56], [6.53, 0.5, 8.12], [9.79, 6.28, 11.01], [7.39, 7.75, 6.47], [2.13, 3.37, 4.56], [7.15, 0.41, 10.63], [1.78, 4.53, 7.38], [5.9, 4.55, 8.17], [5.18, 2.53, 9.3], [7.11, 3.73, 9.98], [3.25, 2.01, 6.13], [0.0, 3.91, 8.13], [10.04, 3.33, 8.63], [8.09, 5.7, 4.44], [2.96, 9.01, 8.73], [2.34, 0.32, 7.91], [0.76, 9.0, 0.1], [1.22, 2.04, 12.1], [2.98, 10.48, 3.72], [6.17, 10.27, 11.53], [0.06, 3.16, 10.36], [4.38, 11.34, 0.67], [8.56, 2.05, 9.03], [1.58, 7.26, 11.79], [5.41, 6.08, 11.72], [7.4, 7.93, 4.26], [11.77, 4.94, 7.09], [3.22, 9.67, 0.86], [3.89, 5.06, 8.35], [8.47, 5.0, 9.41], [1.12, 10.43, 9.95], [11.14, 7.77, 11.2], [11.82, 9.46, 9.74], [5.4, 6.69, 8.75], [9.43, 4.86, 7.23], [8.66, 2.81, 0.01], [9.13, 2.36, 2.2], [7.09, 3.96, 12.03], [11.98, 6.75, 8.9], [0.95, 2.77, 6.58], [10.85, 5.36, 9.55], [2.99, 3.78, 9.98], [10.91, 4.75, 2.07], [3.31, 4.3, 6.28], [3.35, 8.58, 6.77], [0.83, 6.84, 1.87], [6.87, 2.6, 7.46], [6.1, 6.51, 4.53], [1.63, 7.83, 10.04], [8.39, 0.86, 0.42], [5.39, 12.0, 10.66], [9.95, 6.74, 8.11], [10.74, 2.85, 6.76], [2.61, 10.19, 7.11], [3.75, 6.3, 10.12], [7.22, 4.58, 6.16], [4.25, 1.71, 0.31], [1.04, 4.98, 3.17], [9.31, 6.51, 6.08], [1.72, 10.75, 1.44], [1.66, 8.4, 7.74], [10.5, 1.78, 11.11], [10.75, 7.31, 2.0], [11.47, 2.12, 2.57], [0.25, 0.17, 2.46]], "Si": [[10.62, 8.85, 10.32], [10.35, 6.49, 5.01], [5.85, 11.09, 0.62], [7.17, 0.71, 3.25], [6.97, 7.87, 11.24], [2.63, 0.69, 10.63], [9.78, 4.36, 9.64], [8.04, 11.49, 10.04], [7.02, 0.91, 0.96], [7.72, 4.83, 0.94], [11.73, 11.52, 6.82], [0.74, 8.12, 6.61], [2.03, 6.82, 1.01], [0.4, 2.76, 8.96], [5.79, 7.96, 1.16], [4.39, 5.27, 10.98], [10.56, 0.45, 4.9], [5.22, 6.52, 5.71], [8.72, 0.33, 6.45], [7.55, 10.5, 6.32], [6.58, 5.43, 7.2], [6.83, 2.76, 4.19], [3.77, 0.89, 3.33], [3.69, 4.91, 5.0], [7.53, 8.65, 7.65], [0.17, 5.95, 6.12], [0.62, 11.77, 10.34], [6.09, 5.93, 2.11], [0.46, 10.02, 1.13], [1.93, 11.46, 6.83], [1.2, 6.52, 9.51], [11.34, 11.65, 0.09], [2.11, 0.33, 4.79], [9.3, 7.68, 1.84], [9.98, 3.1, 11.53], [10.2, 8.75, 4.55], [1.6, 5.73, 4.33], [5.9, 8.02, 9.19], [11.32, 2.48, 4.0], [4.02, 2.17, 7.39], [5.42, 11.42, 3.75], [3.42, 9.05, 3.78], [6.54, 9.76, 2.44], [1.32, 3.19, 0.92], [5.71, 3.45, 10.34], [12.01, 9.33, 3.27], [7.71, 2.38, 6.27], [2.98, 4.76, 0.64], [5.34, 10.84, 5.99], [2.64, 2.54, 9.24], [4.31, 11.51, 9.77], [9.18, 11.65, 3.2], [11.43, 4.34, 0.74], [9.58, 3.69, 6.35], [5.12, 0.18, 7.77], [10.91, 9.34, 6.73], [11.48, 0.7, 8.7], [2.6, 5.63, 7.91], [1.47, 8.06, 4.39], [9.21, 0.77, 8.66], [4.01, 9.24, 9.74], [8.71, 6.56, 11.98], [8.19, 9.78, 4.25], [3.59, 8.43, 1.56], [4.77, 4.08, 1.88], [9.48, 10.49, 11.51], [5.51, 2.51, 0.33], [7.75, 6.72, 3.43], [1.17, 2.4, 5.16], [4.46, 8.7, 5.81], [9.66, 8.18, 8.34], [8.84, 10.01, 1.57], [10.03, 4.37, 4.19], [0.28, 11.55, 3.76], [8.44, 3.58, 2.74], [4.57, 3.05, 3.88]]}}, "density": {"method": "It's an input.", "g_per_cm3": 2.07}, "pressure": {"method": "The static pressure at that density, in r²SCAN+rVV10 by our DFT code.", "known_error": "It was within 1.5 GPa of VASP's in 19 films. It depends on the quench, and isn't a prediction of a deposited film's stress.", "gpa": 9.1}, "thermal_conductivity": {"method": "Calculated by the harmonic theory of Allen and Feldman, in r²SCAN+rVV10 without spin, by our plane-wave PAW DFT code. That relaxed the cell's atoms again at its volume, to 0.003 eV/Å, and found its force constants by perturbation theory, at 500 eV and the k-point (¼, ¼, ¼). They were interpolated to 4×4×4 wavevectors. The long-ranged forces of the Born charges are left out in this cell, where the filled and empty levels at that k-point, which may be a defect's, lie within 0.5 eV, and the levels there are smeared by 0.05 eV. A mode's diffusivity sums its couplings to the others by the heat flux, and we gave that sum's delta function a Gaussian's standard deviation of 1.1 meV, which is four spacings of the lower half of the modes. The modes have Bose–Einstein statistics, and the structure is frozen at every temperature. Anharmonicity, the long free paths of sound waves, any electrons' heat and a film's interfaces are left out.", "known_error": "It failed its check, and can read far too low. For 17 films of silicon nitride, silicon and carbon at room temperature, it gave a median 0.7 of the measured value, and 0.4 to 1.0 for eight in ten. It told them apart no better than one constant does. Hydrogenated silicon came out at a third of the measured value, and a bulk diamond-like carbon at under a tenth. Three carbon films read 0.8 to 1.5 at room temperature, and 0.4 to 0.9 at 100 K.", "at_300_k_w_per_m_k": 0.603, "along_x_y_and_z_at_300_k_w_per_m_k": [0.603, 0.606, 0.6], "by_temperature_w_per_m_k": {"100 K": 0.357, "150 K": 0.45, "200 K": 0.518, "250 K": 0.567, "300 K": 0.603, "400 K": 0.649, "500 K": 0.675, "600 K": 0.691}}, "notes_on_the_results": {"remarks": ["The cells together hold free molecules, which a real film might lose: 1 H6Si2."]}, "run_times": ["r²SCAN+rVV10 relaxation, perturbation theory and Allen–Feldman sums in our DFT code (152 atoms): 1,406 s on 16 vCPUs (AMD EPYC)."]}